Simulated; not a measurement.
{"formula": "Ir2FeGa", "space_group": "P4/mmm", "property": "optical response and colour of a metal", "method": {"name": "r²SCAN", "program": "dft", "known_error": "In our tests on 21 metals, its reflectance near 633 nm missed the measured one by 4 percentage points in the median, but by 19 to 28 in copper, TiN and AuAl₂, and in an earlier test by 38 in VN."}, "notes": ["The spectrum is that of independent particles, without local fields or spin–orbit coupling. The free electrons' damping isn't calculated, but taken as 0.1 eV. The transitions between bands are smeared by 0.1 eV, and their lifetimes, which would smooth peaks and dips, are left out.", "A reflectance is a flat surface's at normal incidence, and the colour is that of its mirror reflection in daylight. They and ε are means over polarisations. The film is free-standing and has that mean ε, and the sunlight is AM1.5G. The sphere is far smaller than the wavelength, and a value for a range is a mean over photon energy. The dip is the lowest clear local minimum from 390 to 750 nm, and its place is only rough.", "These are the figures of the magnetic order that is given, and can change much with that order. The plasma energy and colour can be far off if the moments are false.", "The lowest plasmon is taken as the first energy at which ε₁ rises through zero with an ε₂ under 2, or under 5 if that zero is sharp. The strongest peak of energy loss can lie far higher. Over 8 eV ε₁ often grazes zero, so the plasmon can be many eV wide, and another zero could have counted. Its energy hasn't been tested against measurement.", "The remaining notes are on the crystal's structure and ground state.", "r²SCAN puts the magnetic metals Cr, Fe and Co too low in energy beside many of their compounds, so one that has been made can seem unstable, most of all where that element is among its competing phases.", "r²SCAN can give a metal moments that are too large, or that the real one lacks, and can choose the wrong order."], "structure": {"cell": {"a": 3.021, "c": 5.994}, "sites": [["Ir", "2g", 0, 0, 0.2502], ["Fe", "1c", 0.5, 0.5, 0], ["Ga", "1d", 0.5, 0.5, 0.5]], "relaxed_in": "r²SCAN", "starting_structure": "a calculated one from the Open Quantum Materials Database"}, "values": {"unscreened_plasma_energy_of_free_electrons_eV": 4.95, "least_unscreened_plasma_energy_over_polarisations_eV": 4.03, "polarisation_of_plasmon_and_onset": "across c", "lowest_plasmon_eV": 20.74, "interband_onset_eV": null, "reflectance_percent": {"450 nm": 52, "550 nm": 51, "633 nm": 49, "650 nm": 49}, "permittivity_at_633_nm": {"ε1": 14, "ε2": 20}, "dip_in_reflectance": {"wavelength_nm": 660, "reflectance_percent": 49}, "interband_ε2": {"0.5 eV": 12, "0.75 eV": 19, "1 eV": 19, "1.25 eV": 18, "1.5 eV": 19, "2 eV": 21, "3 eV": 23, "5 eV": 8.6}, "colour_CIELAB": {"L*": 77, "a*": -1, "b*": -1, "C*": 1}, "sunlight_absorbed_by_an_opaque_piece_percent": 47, "daylight_through_a_10_nm_film_percent": 18, "width_of_hyperbolic_range_eV": 0.0, "absorption_of_a_small_sphere_in_water_um2_per_um3": {"400 to 700 nm": 9.5, "700 to 1350 nm": 5.3}, "mean_interband_ε2_from_800_to_2500_nm": 18}, "ground_state": {"method": "r²SCAN", "program": "dft", "energy_above_hull_meV_per_atom": 22, "magnetic_order": "ferromagnetic"}, "notes_on_the_results": {"notes": ["The free electrons' plasma energy is 4.95 eV (5.3 across c and 4.0 along c). The plasmon is given for light polarised across c, where the crystal conducts best. That polarisation's ε₁ first rises through zero at 1.12 eV, but with an ε₂ of 21 that is too damped to count as a plasmon. The lowest zero that is sharp, or has little loss, is the plasmon at 20.74 eV.", "Up to 8 eV, the mean ε₂ of the transitions between bands has a local peak of 25 at 2.2 eV. For light polarised across c, the ε₂ of the transitions between bands is already over 1 at 0.3 eV, the lowest energy that is looked at, so no onset is given. A clear window, in which it stays under 1 just above the plasmon, is looked for only where the plasmon lies under 5 eV.", "At 633 nm, depending on the polarisation, it reflects 47% across c and 55% along c, a contrast of 8 points.", "The absorption of a small sphere of it in water has no strong, clear peak between 0.5 and 5 eV, but rises to 61 μm² per μm³ by 5 eV. The sphere's plasmon needs ε₁ near −3.5 and a small ε₂.", "From 0.68 eV to 1.11 eV, ε₁ is negative for one polarisation and positive for another, and that is the widest of several such stretches. But to count as hyperbolic it has to be larger in size than ε₂ in both, and no such range is 0.05 eV wide. Within that stretch it comes nearest at 0.90 eV, where ε is −8.4 + 24i across c and 7.5 + 20i along c.", "The remaining notes are on the crystal's structure and ground state.", "The crystal lies 22 meV per atom above another structure of this formula, one from the Materials Project in space group Fm-3m."]}, "run_times": {"this_property": ["r²SCAN single point with independent-particle optics (4 atoms, 3,872 k-points, 968-point k-mesh for the optics, 68 bands, k·p interpolation between the k-points, spin-polarised): 2.5 min on 4 vCPUs (Intel Xeon)."]}}